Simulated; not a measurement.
{"formula": "Ag7TaS6", "space_group": "Pc", "property": "point defect", "of": {"defect": "W on Ta's site"}, "method": {"name": "r²SCAN supercell at one k-point, searched from several starting structures in PBEsol, corrected for its size, and set against HSE06's band edges", "program": "VASP 6.6.1, with our DFT code for the band edges and the permittivity, and pydefect 0.10.1 for the correction"}, "notes": ["Where W has a partly filled d or f shell, its levels are less sure, since r²SCAN misplaces such a shell.", "Only the nearest neighbours are listed, so longer bonds may be left out.", "The remaining notes are on the crystal's structure and ground state.", "r²SCAN puts Cu's and Ag's filled d levels too high, so such a compound's gap is typically 0.6 to 1.1 eV too narrow, and can close."], "caution": "Some of these results are doubtful; see the notes after them.", "values": {"host_band_gap_eV": 1.69, "stable_charges": [1, 0], "further_charges_may_be_stable": true, "transition_levels": [{"charges": "+1/0", "above_valence_band_eV": 1.24, "below_conduction_band_eV": 0.45, "kind": "electron localised at the defect"}], "formation_energy_with_fermi_level_at_valence_band_top_eV": {"+1": -0.1, "0": 1.15, "-1": 3.0}, "formation_energy_with_fermi_level_in_mid_gap_eV": 0.75, "growth_for_these_energies": {"favours_the_defect": "most", "chemical_potentials_from_elements_at_0_K_eV": {"W": -2.65, "Ta": -3.95}, "in_equilibrium_with": ["the phases into which the crystal would decompose, in its place", "solid Ag₂S from the Materials Project", "solid Ag₃TaS₄ (structure by analogy)", "solid AgS₂ (structure by analogy)", "solid WS₂ from the Materials Project"]}, "unpaired_electrons": {"+1": 0, "0": 1}, "capture_of_a_carrier": {"charge_before": 0, "captures": "hole", "zero_phonon_line_eV": 1.24, "relaxation_energy_eV": 0.2, "mean_phonon_energy_meV": 32, "huang_rhys_factor": 6.4, "classical_barrier_to_nonradiative_capture_eV": 1.31, "emission_peak_if_radiative_eV": 1.04, "emission_width_at_300_K_eV": 0.26}}, "structure": {"cell": {"a": 7.75, "b": 7.264, "c": 13.249, "beta": 126.58}, "sites": [["Ag", "2a", 0, 0.0147, 0], ["Ag", "2a", 0.0302, 0.4277, 0.9606], ["Ag", "2a", 0.2802, 0.4695, 0.7588], ["Ag", "2a", 0.4436, 0.1406, 0.9361], ["Ag", "2a", 0.6183, 0.2134, 0.7972], ["Ag", "2a", 0.8293, 0.344, 0.5662], ["Ag", "2a", 0.9599, 0.0347, 0.1987], ["Ta", "2a", 0.5727, 0.2479, 0.2615], ["S", "2a", 0.4624, 0.2341, 0.3892], ["S", "2a", 0.4212, 0.0115, 0.1198], ["S", "2a", 0.443, 0.4931, 0.6381], ["S", "2a", 0.8188, 0.273, 0.0325], ["S", "2a", 0.9391, 0.2471, 0.3629], ["S", "2a", 1.0669, 0.2691, 0.7964]], "relaxed_in": "r²SCAN", "starting_structure": "a measured one from the Crystallography Open Database"}, "ground_state": {"method": "r²SCAN", "program": "our DFT code", "energy_above_hull_meV_per_atom": 8, "magnetic_order": "none"}, "notes_on_the_results": {"notes": ["Charges from +1 to −3 were calculated, in a supercell of 56 atoms whose images lie 10.6 Å apart. There, at one mean-value k-point, away from Γ, VASP relaxed 22 defect structures with PBEsol, and then, with r²SCAN, the best at each charge that the defect held. A relaxation stops, often at its first step in the second functional, once it is predicted to gain under 4 meV more in the first or 8 meV in the second, and that gain is counted. One that runs out of steps may have up to 50 meV left. The size correction (after Kumagai and Oba) uses a static permittivity taken as 12.2 to 17.5 by axis. In our DFT code's perturbation theory with r²SCAN a polar vibration is too near zero in frequency to fix the permittivity, and that vibration is taken as real and very soft.", "Aligned by the mean electrostatic potential, HSE06's valence-band top lies 0.45 eV below r²SCAN's, and its conduction-band bottom 0.15 eV above r²SCAN's, whose gap is 1.09 eV with the supercell's settings. These values leave out spin–orbit coupling, which hardly changes the ground state's gap. Unless it is said below, a deep level stays put while those edges move, so its depth changes by that edge's shift.", "At the level (+1/0) the electron is localised on a single W (one with 4 S neighbours). Its energy is taken from the orbital that it fills, in the distorted cell with that orbital empty, since r²SCAN would spread it out, and moves with the conduction-band bottom from r²SCAN to HSE06. It isn't known whether the defect can turn negative, since no starting structure put a second electron into the first one's distortion.", "At a charge of +1, it has 4 S at 2.20 to 2.24 Å, where Ta had 4 S at 2.30 Å. At a charge of 0 the defect has the localised electron. 60% of its orbital is on one W. The W's 4 bonds to S, of 2.20 to 2.24 Å, lengthen by between 0.01 and 0.04 Å. Farther out, one Ag at 4.03 Å moves most, by 0.19 Å.", "These energies put the crystal 8 meV per atom above its competing phases of other formulas, which is within the functional's error, so it is taken as level with them, which narrows the chemical potentials' range or fixes them.", "At a charge of 0 the defect can capture a hole from the valence-band top, which frees 1.24 eV. The atoms then move, by 3.8 amu^½ Å in mass-weighted distance, and give 0.20 eV to phonons, so the emission peaks at 1.04 eV. Of that relaxation, 0.10 eV is the correction for the cell's size, mostly for the ions' polarisation beyond it. The motion and its forces are only those within the cell. By the forces that set off that motion, the phonons' mean energy is 32 meV, and so the Huang–Rhys factor is 6.4. That makes the band 0.19 eV wide at half its height in the cold, and 0.26 eV at 300 K. The two states' parabolas cross 1.3 eV up, which is the classical barrier to capture without light. Any error in HSE06's gap passes into these energies. Stiff modes rule the phonons' mean energy, so the Huang–Rhys factor is a lower bound. In our tests in GaN, this method's emission peaks were 0.15 to 0.9 eV too low.", "With the Fermi level less than 0.10 eV above the valence-band top its energy is below zero, so it would form until it had pushed the Fermi level back.", "The remaining notes are on the crystal's structure and ground state.", "The crystal's relaxation moved far from the starting structure.", "Learned potentials relaxed some other structures of this formula and put them higher, and DFT didn't calculate them, so one may still be lower."], "on_the_method": {"known_error": "Twenty donors' levels were 0.15 eV from measured ones on average, but the seven deeper than 0.1 eV were 0.4 off and the worst 1.4; formation energies were 0.5 eV off for Schottky and Frenkel pairs, nearly all in halides, and a like calculation of neutral oxygen vacancies was 0.8 eV off."}}, "run_times": {"this_property": ["Our DFT code, r²SCAN single point (28 atoms, 18 k-points): 32 s on 4 vCPUs (AMD EPYC).", "Our DFT code, HSE06 single point with band energies (28 atoms, 24 k-points, bands at 3 k-points): 7.0 min on 32 vCPUs (AMD EPYC).", "Our DFT code, r²SCAN single point with band energies (28 atoms, 32 k-points, bands at 4 k-points): 16 s on 16 vCPUs (AMD EPYC).", "Our DFT code, r²SCAN DFPT Γ-point phonons, permittivity and Born charges with their ground state (28 atoms, 36 k-points, further k-points of its own for the field's response): 8.7 min on 16 vCPUs (AMD EPYC).", "Our DFT code, r²SCAN DFPT Γ-point phonons with their ground state (28 atoms, 150 k-points): 22 min on 16 vCPUs (AMD EPYC).", "pydefect, finite-size charge corrections, 30 runs: 2 to 4 s each on 4 vCPUs (AMD EPYC), summing to 90 s.", "Its runs, timed or not, include those on the perfect crystal, and any on an element, but not those behind its hull of competing phases."]}}